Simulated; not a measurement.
{"material": "amorphous SiO₂/largely crystalline HfO₂ with an oxide layer of 75% Pa and 25% In", "family": "dipole layers between amorphous silica and largely crystalline hafnia", "design": {"dopant": "In", "codopant": "Pa", "share": 75}, "added_cations_1e14_per_cm2": {"In": 1.81, "Pa": 5.44}, "method": "Learned potentials made this structure. NEP89 quenched the two films, and PET-MAD relaxed them, and then, with every mass set to 25 u, melted the middle of the stack at 5000 K, held it at 3200 K for 4.5 ps, cooled it to 1400 K in 9 ps and then to 100 K, and relaxed it. r²SCAN at 500 eV (PAW, Γ point, dipole correction) then relaxed it for up to 12 steps, towards 0.12 eV/Å. Atoms tagged 0 stayed where the potentials put them, and those tagged 2 moved as one body. The undoped stacks' and crystalline oxides' values were calculated beforehand in the DFT code, with the same PAW files. A threshold shift is the vacuum step of a blank, which is the same stack with a layer of HfO₂, less this stack's.", "check_against_measurements": "This method missed its check: for six elements, differences between mean shifts were 0.32 V off, where 0.25 was allowed and predicting no change gives 0.44. That supports a large change's direction, and not its size. The other quantities are unchecked. No measured shift was compared for In. No measured shift was compared for Pa.", "limits": "There is no silicon channel, gate metal or fixed charge, and the layer was put at the interface by hand. The potentials have no explicit long-range electrostatics. PET-MAD's energies favour large dipoles more than r²SCAN's do, so it probably exaggerates differences between layers. The slab's free faces can set its gap. The melt's height is fixed by an assumed volume for each oxide, which the added thickness mostly repeats.", "note": "This is one small glass. Its step scatters from glass to glass by 0.6 to 1.2 V, depending on the layer, so only the mean of many is a prediction. A state's shares are as the DFT code divides it among the atoms, and another division would give other shares.", "zero_of_the_shifts": "The blank only adds HfO₂ to HfO₂, which should shift nothing, yet its vacuum step lies 0.26 ± 0.05 V from that of the stack with no layer, for an unknown cause. So the zero of these shifts is unsure by about that much, and those from the blank were mostly more negative than the measured ones. This layer's mean shift is negative from the blank and positive from the stack with no layer, so the calculation doesn't show which way it moves a threshold.", "threshold_shift_of_all_cells_V": {"mean": -0.176, "standard_error": 0.06, "cells": 127, "mean_from_the_stack_with_no_layer": 0.085}, "r2SCAN": {"vacuum_step_hafnia_less_silica_eV": 0.488, "slab_gap_eV": 2.316, "highest_filled_state_shares": {"O": 0.95, "Si": 0.0, "Hf": 0.05, "Pa": 0.0, "In": 0.0}, "lowest_empty_state_shares": {"O": 0.08, "Si": 0.0, "Hf": 0.0, "Pa": 0.92, "In": 0.0}, "threshold_shift_V": -1.877, "largest_force_left_eV_per_angstrom": 0.108, "dopants": {"In": {"effective_coordination_number": 4.33, "oxygen_bond_angstrom": 2.11, "share_of_its_oxygens_on_Si": 0.56, "share_of_its_oxygens_on_Hf": 0.22}, "Pa": {"effective_coordination_number": 4.92, "oxygen_bond_angstrom": 2.147, "share_of_its_oxygens_on_Si": 0.38, "share_of_its_oxygens_on_Hf": 0.52}}, "Si_O_Si_bridges": 40, "oxygens_on_one_Si": 16, "O_O_bonds": 0}, "structure_from_the_learned_potentials": {"cell_angstrom": [10.5, 10.5, 30.0], "elements": "O O O Si O O Si Si O O O O O O Si O O Si Si O O O Si O O Si Si Si Si O O O Si Si O O O O O O O O O Si O Si O O O O O O Si Si Si O Si O Si O Si O O Si O Si Si O O O O O O O Hf O O O Hf O O O Hf O O O O Hf Hf Hf O Hf Hf Hf O Hf Hf O Hf O Hf Hf O O O Hf Hf O O O O O Hf O O O Hf O O O Hf Hf O Hf O Hf Hf O O O O O O O O O Hf O O O O O O O O O Pa O Pa Pa O O O O O O O O O Pa O In Pa In O O O Pa O O", "tags": "00101011101100111000011000001111010101111000110011001100011111110000110021212221121112122211212111211121221221111212221222212111111222112222121211111111111111111111111111", "positions_angstrom": [[1.993, 1.491, 9.032], [4.124, 2.274, 7.635], [6.713, 7.559, 15.849], [9.264, 4.665, 6.11], [9.549, 8.295, 12.691], [5.684, 2.677, 5.603], [6.166, 9.317, 8.585], [4.175, 6.257, 12.048], [8.826, 9.432, 10.601], [8.797, 4.752, 7.665], [6.904, 1.519, 20.796], [0.994, 5.653, 9.655], [2.145, 7.383, 8.095], [10.11, 0.345, 8.787], [5.197, 4.092, 10.261], [6.977, 9.873, 16.712], [3.752, 3.603, 9.726], [0.971, 0.713, 8.024], [4.201, 2.12, 6.029], [4.209, 0.537, 5.667], [8.827, 8.846, 6.12], [6.001, 8.984, 10.163], [9.122, 0.444, 10.121], [0.707, 1.694, 6.741], [6.186, 9.282, 6.099], [2.077, 8.446, 6.862], [9.853, 7.606, 6.43], [4.667, 9.713, 6.488], [5.534, 9.008, 11.747], [1.806, 7.854, 15.448], [5.756, 3.144, 11.372], [6.449, 4.54, 9.15], [0.854, 7.152, 9.059], [9.685, 2.999, 11.244], [7.365, 2.613, 7.734], [5.053, 5.692, 10.711], [4.688, 10.034, 8.076], [2.928, 10.112, 14.786], [0.332, 6.258, 12.131], [0.785, 8.114, 10.413], [6.284, 7.772, 8.042], [10.065, 7.369, 8.056], [2.804, 2.816, 5.456], [7.881, 3.848, 8.652], [5.242, 0.01, 12.106], [5.633, 2.347, 15.612], [1.689, 9.894, 7.467], [1.978, 3.761, 7.733], [0.626, 3.778, 11.418], [8.25, 6.874, 10.801], [3.549, 8.567, 6.187], [7.71, 10.076, 8.123], [1.68, 9.154, 14.479], [1.21, 5.269, 11.216], [2.926, 2.761, 8.602], [8.186, 3.61, 5.437], [1.425, 3.113, 6.348], [7.659, 1.135, 10.445], [2.908, 7.336, 16.552], [7.102, 3.035, 15.708], [8.33, 8.269, 11.614], [10.071, 1.435, 11.035], [4.763, 5.668, 13.374], [0.502, 7.867, 12.034], [9.304, 6.249, 5.694], [7.235, 2.443, 6.112], [7.643, 9.903, 6.513], [7.726, 0.898, 5.821], [8.832, 3.571, 9.931], [7.765, 5.377, 14.247], [0.268, 4.088, 5.777], [0.856, 7.983, 5.878], [8.284, 4.978, 24.51], [9.074, 8.458, 20.967], [1.74, 3.225, 24.134], [2.563, 1.919, 16.151], [8.281, 1.478, 24.506], [0.268, 10.226, 22.749], [9.654, 8.475, 23.036], [4.263, 1.409, 20.931], [7.21, 2.417, 18.556], [0.266, 3.227, 22.747], [3.009, 6.952, 20.245], [1.614, 8.587, 12.928], [9.52, 4.895, 21.011], [2.991, 10.233, 22.551], [6.215, 5.208, 17.345], [1.74, 10.226, 24.136], [1.74, 6.724, 24.13], [6.991, 6.725, 24.138], [10.002, 6.825, 18.959], [2.921, 3.2, 20.421], [4.406, 8.478, 23.033], [2.814, 10.34, 20.41], [3.034, 8.478, 24.502], [8.329, 10.354, 20.415], [8.54, 6.554, 20.409], [9.036, 1.029, 16.17], [6.987, 3.225, 24.135], [9.538, 10.027, 18.883], [8.192, 3.146, 20.46], [0.583, 1.235, 16.165], [0.591, 1.477, 24.562], [8.775, 3.18, 12.577], [3.034, 4.975, 24.501], [9.654, 1.476, 23.035], [8.559, 2.832, 17.136], [5.843, 8.479, 24.563], [5.516, 3.225, 22.745], [1.092, 5.166, 14.344], [9.437, 1.534, 20.903], [4.624, 3.626, 15.476], [5.59, 1.339, 19.271], [2.993, 6.727, 22.547], [4.049, 8.514, 20.923], [5.519, 6.727, 22.748], [4.402, 1.475, 23.035], [0.593, 4.978, 24.56], [6.583, 9.942, 19.349], [8.242, 10.226, 22.552], [6.989, 10.226, 24.135], [9.652, 4.976, 23.035], [8.284, 8.476, 24.508], [5.489, 5.035, 19.201], [0.593, 8.473, 24.561], [0.327, 8.688, 18.329], [3.441, 0.144, 16.693], [4.506, 3.22, 19.09], [1.654, 8.678, 19.975], [8.982, 4.08, 18.789], [6.976, 4.873, 20.471], [8.241, 6.726, 22.552], [0.269, 6.725, 22.741], [5.842, 4.976, 24.56], [9.472, 4.575, 16.362], [3.972, 0.03, 18.737], [4.405, 4.976, 23.031], [5.84, 1.475, 24.561], [2.987, 3.221, 22.548], [3.033, 1.477, 24.511], [4.102, 5.112, 20.885], [8.238, 3.229, 22.551], [1.512, 10.179, 17.326], [5.52, 10.227, 22.742], [3.982, 8.588, 16.83], [0.526, 2.691, 14.732], [6.03, 5.572, 15.281], [6.918, 8.446, 12.431], [2.419, 3.917, 15.095], [6.81, 1.532, 12.459], [2.738, 5.578, 11.692], [5.556, 1.705, 14.126], [7.128, 7.121, 19.091], [3.792, 6.138, 15.928], [2.056, 4.441, 17.055], [4.472, 6.773, 18.909], [0.3, 10.01, 14.772], [4.371, 7.871, 11.896], [1.845, 1.567, 20.149], [8.55, 9.5, 15.322], [7.93, 0.2, 13.639], [6.664, 6.671, 9.634], [0.349, 4.88, 18.135], [9.595, 4.358, 14.256], [1.978, 7.094, 17.894], [0.089, 2.515, 17.611], [5.173, 1.336, 16.802], [6.089, 8.36, 17.817], [1.766, 4.782, 19.813], [9.556, 8.414, 16.64]]}, "structure_after_r2SCAN": {"cell_angstrom": [10.5, 10.5, 30.0], "elements": "O O O Si O O Si Si O O O O O O Si O O Si Si O O O Si O O Si Si Si Si O O O Si Si O O O O O O O O O Si O Si O O O O O O Si Si Si O Si O Si O Si O O Si O Si Si O O O O O O O Hf O O O Hf O O O Hf O O O O Hf Hf Hf O Hf Hf Hf O Hf Hf O Hf O Hf Hf O O O Hf Hf O O O O O Hf O O O Hf O O O Hf Hf O Hf O Hf Hf O O O O O O O O O Hf O O O O O O O O O Pa O Pa Pa O O O O O O O O O Pa O In Pa In O O O Pa O O", "tags": "00101011101100111000011000001111010101111000110011001100011111110000110021212221121112122211212111211121221221111212221222212111111222112222121211111111111111111111111111", "positions_angstrom": [[1.993, 1.491, 9.032], [4.124, 2.274, 7.635], [6.655, 7.627, 15.981], [9.264, 4.665, 6.11], [9.596, 8.359, 12.687], [5.684, 2.677, 5.603], [6.17, 9.326, 8.602], [4.192, 6.293, 12.075], [8.838, 9.47, 10.603], [8.797, 4.752, 7.665], [6.933, 1.859, 20.714], [1.002, 5.661, 9.652], [2.145, 7.383, 8.095], [10.11, 0.345, 8.787], [5.191, 4.13, 10.261], [7.048, 10.054, 16.487], [3.758, 3.63, 9.705], [0.971, 0.713, 8.024], [4.201, 2.12, 6.029], [4.209, 0.537, 5.667], [8.827, 8.846, 6.12], [6.009, 9.02, 10.176], [9.14, 0.483, 10.132], [0.707, 1.694, 6.741], [6.186, 9.282, 6.099], [2.077, 8.446, 6.862], [9.853, 7.606, 6.43], [4.667, 9.713, 6.488], [5.559, 9.053, 11.766], [1.895, 8.081, 15.295], [5.729, 3.191, 11.39], [6.453, 4.545, 9.155], [0.854, 7.152, 9.059], [9.697, 3.041, 11.246], [7.365, 2.613, 7.734], [5.082, 5.725, 10.738], [4.688, 10.034, 8.076], [3.0, 10.35, 14.653], [0.383, 6.343, 12.123], [0.795, 8.148, 10.373], [6.286, 7.778, 8.067], [10.065, 7.369, 8.056], [2.804, 2.816, 5.456], [7.881, 3.848, 8.652], [5.307, 0.062, 12.12], [5.762, 2.533, 15.59], [1.689, 9.894, 7.467], [1.978, 3.761, 7.733], [0.624, 3.839, 11.425], [8.295, 6.916, 10.818], [3.549, 8.567, 6.187], [7.71, 10.076, 8.123], [1.765, 9.382, 14.345], [1.228, 5.317, 11.22], [2.926, 2.761, 8.602], [8.186, 3.61, 5.437], [1.425, 3.113, 6.348], [7.68, 1.185, 10.405], [2.938, 7.568, 16.446], [7.202, 3.29, 15.631], [8.361, 8.314, 11.63], [10.099, 1.481, 11.024], [4.721, 5.693, 13.423], [0.545, 7.957, 12.005], [9.304, 6.249, 5.694], [7.235, 2.443, 6.112], [7.643, 9.903, 6.513], [7.726, 0.898, 5.821], [8.858, 3.593, 9.908], [7.901, 5.612, 14.094], [0.268, 4.088, 5.777], [0.856, 7.983, 5.878], [8.318, 5.351, 24.428], [9.1, 8.829, 20.873], [1.773, 3.598, 24.052], [2.674, 2.179, 15.971], [8.315, 1.852, 24.423], [0.302, 10.599, 22.666], [9.688, 8.848, 22.953], [4.3, 1.745, 20.832], [7.329, 2.664, 18.477], [0.3, 3.6, 22.664], [3.075, 7.338, 20.22], [1.667, 8.759, 12.81], [9.544, 5.294, 20.913], [3.025, 10.606, 22.468], [6.234, 5.265, 17.295], [1.774, 10.599, 24.054], [1.774, 7.098, 24.047], [7.025, 7.099, 24.055], [10.028, 7.174, 18.89], [2.971, 3.532, 20.342], [4.44, 8.851, 22.95], [2.873, 10.704, 20.327], [3.068, 8.851, 24.42], [8.383, 10.72, 20.33], [8.549, 6.927, 20.338], [9.11, 1.255, 15.942], [7.021, 3.598, 24.052], [9.616, 10.387, 18.796], [8.242, 3.475, 20.383], [0.696, 1.544, 15.924], [0.625, 1.85, 24.48], [8.76, 3.232, 12.546], [3.068, 5.348, 24.418], [9.688, 1.849, 22.952], [8.7, 3.053, 17.078], [5.877, 8.853, 24.48], [5.55, 3.598, 22.662], [1.182, 5.476, 14.398], [9.485, 1.882, 20.821], [4.773, 3.812, 15.372], [5.642, 1.677, 19.171], [3.027, 7.101, 22.464], [4.125, 8.876, 20.84], [5.552, 7.101, 22.666], [4.435, 1.848, 22.952], [0.627, 5.352, 24.478], [6.674, 10.284, 19.192], [8.276, 10.6, 22.469], [7.023, 10.599, 24.052], [9.686, 5.35, 22.953], [8.318, 8.849, 24.426], [5.521, 5.409, 19.154], [0.627, 8.846, 24.478], [0.372, 9.035, 18.248], [3.479, 0.426, 16.584], [4.578, 3.568, 19.037], [1.744, 9.002, 19.86], [9.212, 4.228, 18.742], [7.031, 5.194, 20.365], [8.275, 7.099, 22.47], [0.302, 7.099, 22.658], [5.876, 5.349, 24.477], [9.464, 4.831, 16.318], [4.044, 0.296, 18.638], [4.439, 5.349, 22.948], [5.874, 1.849, 24.478], [3.021, 3.595, 22.465], [3.067, 1.851, 24.428], [4.13, 5.484, 20.792], [8.272, 3.603, 22.468], [1.581, 10.467, 17.18], [5.554, 10.6, 22.659], [4.002, 8.828, 16.714], [0.64, 3.0, 14.532], [6.254, 5.677, 15.292], [6.946, 8.476, 12.436], [2.627, 4.32, 15.052], [6.859, 1.62, 12.434], [2.764, 5.603, 11.679], [5.726, 1.725, 14.191], [7.12, 7.396, 18.972], [3.774, 6.294, 15.886], [2.031, 4.618, 16.975], [4.495, 7.146, 18.799], [0.375, 10.228, 14.613], [4.399, 7.906, 11.912], [1.9, 1.906, 20.03], [8.679, 9.759, 15.218], [8.071, 0.302, 13.386], [6.708, 6.691, 9.664], [0.408, 5.278, 18.07], [9.72, 4.586, 14.214], [1.948, 7.334, 17.742], [0.169, 2.695, 17.404], [5.273, 1.602, 16.822], [6.058, 8.704, 17.781], [1.782, 5.078, 19.708], [9.694, 8.689, 16.547]]}, "run_times": ["melt and quench of 2 cells with the learned potential PET-MAD, 64 runs (170 atoms): 4,447 to 6,312 s each on 4 vCPUs (AMD EPYC).", "r²SCAN relaxation, 128 runs (170 atoms): 335 to 3,341 s each on 16 vCPUs (AMD EPYC, Intel Xeon).", "HSE06 single point, 4 runs (170 atoms): 583 to 734 s each on 16 vCPUs (AMD EPYC)."]}